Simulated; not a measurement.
{"material": "amorphous SiO₂/largely crystalline HfO₂ with an oxide layer of 75% Li and 25% Mo", "family": "dipole layers between amorphous silica and largely crystalline hafnia", "design": {"dopant": "Mo", "codopant": "Li", "share": 75}, "added_cations_1e14_per_cm2": {"Li": 5.44, "Mo": 1.81}, "method": "Learned potentials made this structure. NEP89 quenched the two films, and PET-MAD relaxed them, and then, with every mass set to 25 u, melted the middle of the stack at 5000 K, held it at 3200 K for 4.5 ps, cooled it to 1400 K in 9 ps and then to 100 K, and relaxed it. r²SCAN at 500 eV (PAW, Γ point, dipole correction) then relaxed it for up to 12 steps, towards 0.12 eV/Å. Atoms tagged 0 stayed where the potentials put them, and those tagged 2 moved as one body. The undoped stacks' and crystalline oxides' values were calculated beforehand in the DFT code, with the same PAW files. A threshold shift is the vacuum step of a blank, which is the same stack with a layer of HfO₂, less this stack's.", "check_against_measurements": "This method missed its check: for six elements, differences between mean shifts were 0.32 V off, where 0.25 was allowed and predicting no change gives 0.44. That supports a large change's direction, and not its size. The other quantities are unchecked. No measured shift was compared for Li. No measured shift was compared for Mo.", "limits": "There is no silicon channel, gate metal or fixed charge, and the layer was put at the interface by hand. The potentials have no explicit long-range electrostatics. PET-MAD's energies favour large dipoles more than r²SCAN's do, so it probably exaggerates differences between layers. The slab's free faces can set its gap. The melt's height is fixed by an assumed volume for each oxide, which the added thickness mostly repeats.", "note": "This is one small glass. Its step scatters from glass to glass by 0.6 to 1.2 V, depending on the layer, so only the mean of many is a prediction. A state's shares are as the DFT code divides it among the atoms, and another division would give other shares.", "zero_of_the_shifts": "The blank only adds HfO₂ to HfO₂, which should shift nothing, yet its vacuum step lies 0.26 ± 0.05 V from that of the stack with no layer, for an unknown cause. So the zero of these shifts is unsure by about that much, and those from the blank were mostly more negative than the measured ones.", "threshold_shift_of_all_cells_V": {"mean": -0.818, "standard_error": 0.082, "cells": 128, "mean_from_the_stack_with_no_layer": -0.553}, "r2SCAN": {"vacuum_step_hafnia_less_silica_eV": -0.581, "slab_gap_eV": 3.045, "highest_filled_state_shares": {"Si": 0.0, "O": 0.95, "Hf": 0.04, "Li": 0.01, "Mo": 0.0}, "lowest_empty_state_shares": {"Si": 0.01, "O": 0.4, "Hf": 0.02, "Li": 0.01, "Mo": 0.56}, "threshold_shift_V": -1.337, "largest_force_left_eV_per_angstrom": 0.114, "dopants": {"Li": {"effective_coordination_number": 3.57, "oxygen_bond_angstrom": 1.978, "share_of_its_oxygens_on_Si": 0.35, "share_of_its_oxygens_on_Hf": 0.65}, "Mo": {"effective_coordination_number": 3.82, "oxygen_bond_angstrom": 1.761, "share_of_its_oxygens_on_Si": 0.25, "share_of_its_oxygens_on_Hf": 0.38}}, "Si_O_Si_bridges": 44, "oxygens_on_one_Si": 9, "O_O_bonds": 0}, "structure_from_the_learned_potentials": {"cell_angstrom": [10.5, 10.5, 28.0], "elements": "Si Si O O Si O Si O O O O O Si O O O Si O O O O Si O O Si O O O O O Si O O O O O O Si O O Si O O O Si O O O O O O Si O Si O O O Si O Si Si O Si Si Si Si Si O Si O Si O O O O Hf O Hf O O Hf O O Hf Hf Hf O Hf Hf O Hf O O O O O O O O Hf Hf O O O Hf Hf O Hf O O O O O Hf O O Hf Hf O O O Hf O O O O O Hf O O O Hf Hf O O O O Hf Hf Hf O O O O Li O Mo O Li Li O O Li O O O Li Mo Li O O", "tags": "11101100101010010100111100111001100011101110011100100000011110100000011022212222111112112111122221212221221222112112221111211121112221221121212111111111111111111", "positions_angstrom": [[0.15, 6.833, 12.854], [9.859, 4.353, 11.356], [8.807, 7.963, 9.821], [8.092, 8.083, 7.614], [0.118, 2.647, 8.942], [10.321, 5.87, 11.601], [3.524, 4.917, 7.639], [3.116, 3.634, 6.695], [3.201, 8.556, 10.236], [4.098, 6.416, 5.147], [4.751, 2.889, 11.202], [0.769, 2.7, 5.718], [2.061, 8.891, 11.366], [2.774, 8.664, 6.117], [2.64, 6.227, 7.28], [7.2, 1.528, 9.849], [5.498, 5.743, 5.78], [0.182, 3.832, 10.03], [1.29, 6.825, 5.192], [4.812, 10.078, 5.711], [5.844, 8.717, 9.464], [4.61, 4.359, 10.43], [0.755, 6.22, 14.184], [4.586, 0.258, 10.54], [6.309, 0.128, 5.906], [5.06, 5.32, 7.286], [0.533, 2.119, 17.819], [4.4, 5.482, 11.593], [3.49, 4.497, 9.228], [6.863, 2.955, 7.349], [2.055, 2.389, 6.674], [5.085, 2.01, 8.955], [2.571, 4.237, 12.698], [10.346, 6.828, 7.533], [1.585, 2.335, 8.233], [8.13, 5.674, 8.627], [0.864, 9.74, 10.686], [7.686, 0.174, 12.405], [6.43, 1.225, 12.116], [6.619, 6.899, 5.724], [0.086, 0.617, 11.096], [10.185, 1.291, 9.666], [6.902, 6.722, 10.803], [3.594, 10.123, 8.146], [2.75, 7.057, 5.886], [8.28, 4.409, 10.992], [6.036, 4.55, 9.715], [7.334, 9.328, 11.539], [6.418, 1.572, 5.146], [9.166, 7.465, 5.292], [9.215, 0.534, 11.943], [3.431, 10.082, 6.54], [10.021, 4.987, 5.781], [7.791, 7.989, 6.006], [2.642, 0.963, 6.176], [6.151, 4.342, 5.172], [6.517, 0.387, 7.491], [3.935, 5.034, 13.106], [1.303, 7.755, 12.194], [4.384, 9.475, 9.559], [5.643, 1.573, 10.619], [9.66, 3.036, 7.702], [7.364, 5.354, 10.052], [9.029, 7.041, 8.453], [10.364, 6.546, 5.922], [6.956, 3.012, 5.716], [6.589, 1.735, 8.376], [8.534, 3.008, 5.319], [9.867, 3.431, 6.127], [1.255, 1.402, 11.88], [7.222, 8.252, 10.356], [7.341, 9.453, 5.453], [5.986, 7.403, 22.848], [8.378, 9.152, 20.84], [3.179, 0.402, 22.795], [5.4, 2.002, 17.922], [5.657, 2.153, 21.036], [9.795, 0.399, 21.326], [5.986, 0.403, 22.848], [3.129, 9.154, 20.838], [0.14, 5.584, 18.398], [9.533, 0.404, 19.268], [7.16, 5.739, 15.036], [2.186, 2.287, 18.924], [1.753, 5.408, 15.687], [7.13, 9.152, 22.425], [10.328, 7.527, 19.152], [9.079, 2.149, 18.448], [4.544, 7.403, 21.321], [1.61, 3.4, 15.194], [8.034, 0.076, 16.017], [1.779, 0.238, 19.33], [8.865, 1.815, 16.474], [5.657, 5.652, 21.036], [3.128, 2.154, 20.838], [0.737, 0.399, 22.851], [3.128, 5.656, 20.839], [7.738, 0.01, 14.012], [8.427, 3.904, 22.8], [7.236, 5.074, 18.908], [1.882, 5.65, 22.426], [5.986, 3.904, 22.849], [0.407, 9.151, 21.038], [3.861, 9.918, 15.322], [7.131, 5.652, 22.426], [1.882, 2.15, 22.426], [0.019, 4.919, 16.578], [7.131, 2.152, 22.426], [0.736, 3.901, 22.854], [3.177, 3.902, 22.794], [1.899, 9.253, 17.398], [1.894, 6.409, 17.526], [8.378, 2.154, 20.841], [3.325, 9.407, 18.77], [1.349, 0.564, 14.722], [3.178, 7.403, 22.797], [9.794, 7.4, 21.326], [4.545, 3.904, 21.322], [4.601, 0.391, 19.176], [7.137, 3.116, 18.468], [3.502, 4.706, 16.641], [3.503, 5.522, 18.548], [0.406, 5.651, 21.039], [5.131, 4.147, 13.771], [9.544, 3.987, 19.237], [3.549, 1.764, 13.765], [0.406, 2.151, 21.041], [1.439, 2.818, 13.299], [4.416, 3.711, 19.195], [8.525, 6.057, 17.956], [0.738, 7.4, 22.851], [1.883, 9.149, 22.425], [9.794, 3.9, 21.327], [9.437, 9.49, 17.019], [8.427, 7.403, 22.8], [8.427, 0.401, 22.798], [6.538, 0.529, 17.188], [5.299, 4.884, 15.716], [4.546, 0.404, 21.323], [0.228, 9.412, 18.528], [5.656, 9.153, 21.035], [3.326, 1.785, 17.389], [8.378, 5.655, 20.841], [5.465, 3.01, 16.195], [3.38, 2.833, 15.871], [3.648, 5.964, 14.421], [7.573, 7.317, 14.326], [9.173, 7.472, 13.317], [3.297, 1.54, 9.162], [8.496, 7.796, 17.334], [10.18, 3.501, 12.674], [2.939, 9.61, 12.557], [10.48, 3.047, 16.177], [6.219, 7.73, 13.429], [7.546, 8.368, 15.752], [5.697, 5.611, 17.731], [5.33, 2.436, 13.178], [2.935, 0.12, 14.084], [1.688, 0.687, 16.674], [4.063, 7.485, 19.133], [1.781, 4.309, 18.964]]}, "structure_after_r2SCAN": {"cell_angstrom": [10.5, 10.5, 28.0], "elements": "Si Si O O Si O Si O O O O O Si O O O Si O O O O Si O O Si O O O O O Si O O O O O O Si O O Si O O O Si O O O O O O Si O Si O O O Si O Si Si O Si Si Si Si Si O Si O Si O O O O Hf O Hf O O Hf O O Hf Hf Hf O Hf Hf O Hf O O O O O O O O Hf Hf O O O Hf Hf O Hf O O O O O Hf O O Hf Hf O O O Hf O O O O O Hf O O O Hf Hf O O O O Hf Hf Hf O O O O Li O Mo O Li Li O O Li O O O Li Mo Li O O", "tags": "11101100101010010100111100111001100011101110011100100000011110100000011022212222111112112111122221212221221222112112221111211121112221221121212111111111111111111", "positions_angstrom": [[0.034, 6.764, 12.801], [9.784, 4.225, 11.353], [8.79, 7.943, 9.822], [8.092, 8.083, 7.614], [0.105, 2.589, 8.927], [10.185, 5.752, 11.599], [3.524, 4.917, 7.639], [3.116, 3.634, 6.695], [3.161, 8.494, 10.171], [4.098, 6.416, 5.147], [4.73, 2.848, 11.165], [0.769, 2.7, 5.718], [1.979, 8.781, 11.273], [2.774, 8.664, 6.117], [2.64, 6.227, 7.28], [7.19, 1.526, 9.845], [5.498, 5.743, 5.78], [0.16, 3.727, 10.057], [1.29, 6.825, 5.192], [4.812, 10.078, 5.711], [5.807, 8.626, 9.434], [4.588, 4.32, 10.405], [0.688, 6.194, 14.127], [4.587, 0.199, 10.524], [6.309, 0.128, 5.906], [5.06, 5.32, 7.286], [0.404, 2.003, 17.726], [4.358, 5.442, 11.56], [3.463, 4.482, 9.212], [6.863, 2.955, 7.349], [2.055, 2.389, 6.674], [5.071, 1.972, 8.934], [2.509, 4.144, 12.594], [10.346, 6.828, 7.533], [1.585, 2.335, 8.233], [8.13, 5.674, 8.627], [0.806, 9.64, 10.567], [7.656, 0.109, 12.342], [6.411, 1.177, 12.089], [6.619, 6.899, 5.724], [0.042, 0.518, 10.983], [10.14, 1.192, 9.55], [6.915, 6.65, 10.808], [3.594, 10.123, 8.146], [2.75, 7.057, 5.886], [8.218, 4.269, 10.93], [6.001, 4.527, 9.668], [7.258, 9.273, 11.499], [6.418, 1.572, 5.146], [9.166, 7.465, 5.292], [9.179, 0.442, 11.846], [3.431, 10.082, 6.54], [10.021, 4.987, 5.781], [7.791, 7.989, 6.006], [2.642, 0.963, 6.176], [6.151, 4.342, 5.172], [6.517, 0.387, 7.491], [3.857, 4.951, 13.046], [1.166, 7.653, 12.055], [4.364, 9.42, 9.545], [5.626, 1.533, 10.599], [9.66, 3.036, 7.702], [7.348, 5.29, 10.025], [9.029, 7.041, 8.453], [10.364, 6.546, 5.922], [6.956, 3.012, 5.716], [6.589, 1.735, 8.376], [8.534, 3.008, 5.319], [9.867, 3.431, 6.127], [1.215, 1.31, 11.747], [7.188, 8.183, 10.336], [7.341, 9.453, 5.453], [5.835, 7.278, 22.74], [8.227, 9.027, 20.733], [3.027, 0.277, 22.687], [5.277, 1.875, 17.832], [5.506, 2.027, 20.929], [9.644, 0.274, 21.218], [5.834, 0.278, 22.74], [2.977, 9.028, 20.73], [0.013, 5.459, 18.288], [9.399, 0.28, 19.158], [7.042, 5.647, 14.924], [2.067, 2.16, 18.815], [1.65, 5.302, 15.608], [6.978, 9.027, 22.317], [10.172, 7.401, 19.044], [8.951, 2.021, 18.339], [4.393, 7.277, 21.213], [1.533, 3.292, 15.086], [7.93, -0.042, 15.941], [1.648, 0.113, 19.223], [8.756, 1.694, 16.361], [5.506, 5.527, 20.928], [2.977, 2.028, 20.731], [0.585, 0.274, 22.743], [2.977, 5.53, 20.731], [7.711, -0.092, 13.935], [8.275, 3.778, 22.692], [7.153, 4.941, 18.811], [1.73, 5.524, 22.318], [5.834, 3.778, 22.742], [0.255, 9.026, 20.93], [3.829, 9.822, 15.23], [6.98, 5.526, 22.318], [1.73, 2.025, 22.318], [-0.082, 4.777, 16.473], [6.979, 2.026, 22.318], [0.585, 3.775, 22.746], [3.025, 3.777, 22.686], [1.764, 9.113, 17.299], [1.767, 6.296, 17.445], [8.226, 2.028, 20.734], [3.195, 9.282, 18.667], [1.297, 0.469, 14.622], [3.026, 7.278, 22.689], [9.642, 7.275, 21.218], [4.394, 3.778, 21.214], [4.466, 0.266, 19.071], [7.006, 2.987, 18.352], [3.388, 4.589, 16.552], [3.374, 5.396, 18.457], [0.254, 5.525, 20.931], [5.046, 4.056, 13.703], [9.379, 3.874, 19.125], [3.486, 1.649, 13.633], [0.254, 2.026, 20.933], [1.407, 2.7, 13.206], [4.257, 3.558, 19.083], [8.4, 5.935, 17.83], [0.586, 7.275, 22.743], [1.731, 9.024, 22.317], [9.642, 3.775, 21.219], [9.326, 9.364, 16.914], [8.276, 7.278, 22.693], [8.276, 0.276, 22.691], [6.448, 0.414, 17.128], [5.194, 4.765, 15.652], [4.394, 0.279, 21.215], [0.098, 9.283, 18.432], [5.505, 9.028, 20.927], [3.195, 1.647, 17.277], [8.226, 5.529, 20.733], [5.33, 2.88, 16.092], [3.276, 2.719, 15.789], [3.555, 5.87, 14.359], [7.432, 7.24, 14.247], [9.062, 7.401, 13.274], [3.283, 1.492, 9.202], [8.338, 7.696, 17.262], [10.107, 3.364, 12.662], [2.829, 9.477, 12.49], [10.385, 2.909, 16.062], [6.09, 7.66, 13.331], [7.367, 8.278, 15.684], [5.589, 5.474, 17.655], [5.295, 2.335, 13.186], [2.884, 0.011, 14.0], [1.562, 0.542, 16.579], [3.934, 7.36, 19.034], [1.642, 4.182, 18.856]]}, "run_times": ["melt and quench of 2 cells with the learned potential PET-MAD, 64 runs (161 atoms): 2,026 to 5,312 s each on 4 vCPUs (AMD EPYC, Intel Xeon).", "r²SCAN relaxation, 128 runs (161 atoms): 101 to 1,311 s each on 16 vCPUs (AMD EPYC, Intel Xeon).", "HSE06 single point, 4 runs (161 atoms): 416 to 1,036 s each on 16 vCPUs (AMD EPYC, Intel Xeon)."]}